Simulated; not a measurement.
{"formula": "Ni2AgAl3", "space_group": "P4/mmm", "property": "Bader charges", "method": {"name": "r²SCAN, with Bader's analysis of the density", "program": "our DFT code", "known_error": "In our tests on over 100 crystals, our DFT code's and VASP's mean charges of an element differed by 0.01 e in the median, and by about 0.3 e at most, in perchlorates, where our DFT code's match a calculation with all the electrons."}, "notes": ["Sites are numbered by element in the order of the structure's list, and are given only where an element's atoms differ by 0.05 e or more.", "A Bader charge is not an oxidation state: in a salt it's usually smaller, and in an alloy it also counts how the atoms share the space.", "Our own script averages the atoms' charges, and gives any maximum of the density on a bond between two like atoms of a non-metal or metalloid to those atoms.", "Electrons between the atoms, as in an electride, count as an atom's unless the density has a maximum there."], "structure": {"cell": {"a": 2.875, "c": 9.582}, "sites": [["Ni", "2g", 0, 0, 0.3491], ["Ag", "1a", 0, 0, 0], ["Al", "1d", 0.5, 0.5, 0.5], ["Al", "2h", 0.5, 0.5, 0.2042]], "relaxed_in": "r²SCAN", "starting_structure": "a calculated one from the Alexandria database"}, "values": {"mean_charges_e": {"Ni": -2.04, "Ag": -0.84, "Al": 1.64}, "charges_of_unlike_sites_e": {"Al1": 1.85, "Al2": 1.53}, "mean_basin_volumes_Å3": {"Ni": 18.6, "Ag": 20.1, "Al": 7.3}}, "ground_state": {"method": "r²SCAN", "program": "our DFT code", "energy_above_hull_meV_per_atom": 73, "magnetic_order": "none"}, "run_times": {"this_property": ["Our DFT code, r²SCAN single point with Bader charges (6 atoms, 1,152 k-points): 23 s on 4 vCPUs (AMD EPYC)."]}}